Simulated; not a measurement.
{"series": "Core levels of the products of the adsorption of fluorinating gases on bare wurtzite ZnO(10-10)", "what_changes": "the gas", "about": "These values are gathered from the members' own records, and the series may have further members that aren't given here. A pair of members is compared in the methods that have both. The methods disagree on it if two put it in opposite orders, each by more than any stated margin, and it's otherwise too close to tell if one is within that margin. Signs are counted likewise. A percentage is null where the mean size is within the margin. Agreement between methods doesn't show that they're right.", "quantities": [{"quantity": "F 1s binding energy from the clean face's vacuum level, in eV", "methods_and_checks": ["Plane-wave PAW DFT in VASP 6.6.1, as the difference of total energies with and without a core hole, corrected on a surface for the hole's periodic images. Each functional takes the same structure, which r²SCAN+rVV10 in our DFT code relaxed, mostly from a learned potential's proposal. Each element's binding energies are tied to one measured line, so the functionals' agreement on their size shows little, and it's their changes between members that test them. The runs have a frozen core, and on our test molecules r²SCAN's 2p shifts of Al, Si, P and S were on average 6 to 7% larger than all-electron PySCF's, by up to 0.6 eV, and some metals' were off by as large a share or more. A small shift whose initial- and final-state parts nearly cancel can be off by a larger one. A member with unlike atoms of an element gives the sort that its note names. Unless the quantity names an element, that atom can be of another element from one member to the next, as the one that binds comes first. Outside metals each face has its own zero, its vacuum level, so a change of binding energy between faces includes that of their potentials, and spectra wouldn't show it as it stands. Members can differ in their site and coverage, and their own records have the known errors."], "members": [{"member": "HF", "note": "1s of F, bonded to 2 Zn of the surface; its sort is unchecked against measurements", "r²SCAN": 688.88, "HSE06": 688.77, "PBEsol": 688.9}, {"member": "NF3", "note": "1s of F, bonded to 2 Zn of the surface; its sort is unchecked against measurements", "r²SCAN": 688.95, "HSE06": 688.88, "PBEsol": 688.95}, {"member": "ClF3", "note": "1s of F, bonded to 2 Zn of the surface; its sort is unchecked against measurements", "r²SCAN": 688.86, "HSE06": 688.76, "PBEsol": 688.87}], "agreement": {"margin": 0.1, "all methods": {"on_each_member's_sign": {"agree": 3, "disagree": 0}, "on_each_pair's_order": {"agree": 0, "disagree": 0, "too_close_to_tell": 3}}, "HSE06 against r²SCAN": {"on_each_member's_sign": {"agree": 3, "disagree": 0}, "on_each_pair's_order": {"agree": 0, "disagree": 0, "too_close_to_tell": 3}, "mean_difference": -0.0933, "mean_absolute_difference_as_percent_of_the_mean_size": 0.0, "mean_absolute_difference_in_changes_between_members_as_percent_of_their_mean_size": null}, "PBEsol against r²SCAN": {"on_each_member's_sign": {"agree": 3, "disagree": 0}, "on_each_pair's_order": {"agree": 0, "disagree": 0, "too_close_to_tell": 3}, "mean_difference": 0.01, "mean_absolute_difference_as_percent_of_the_mean_size": 0.0, "mean_absolute_difference_in_changes_between_members_as_percent_of_their_mean_size": null}}}, {"quantity": "shift of the named atom's line from the free molecule's, in eV", "methods_and_checks": ["Plane-wave PAW DFT in VASP 6.6.1, as the difference of total energies with and without a core hole, corrected on a surface for the hole's periodic images. Each functional takes the same structure, which r²SCAN+rVV10 in our DFT code relaxed, mostly from a learned potential's proposal. Each element's binding energies are tied to one measured line, so the functionals' agreement on their size shows little, and it's their changes between members that test them. The runs have a frozen core, and on our test molecules r²SCAN's 2p shifts of Al, Si, P and S were on average 6 to 7% larger than all-electron PySCF's, by up to 0.6 eV, and some metals' were off by as large a share or more. A small shift whose initial- and final-state parts nearly cancel can be off by a larger one. A member with unlike atoms of an element gives the sort that its note names. Unless the quantity names an element, that atom can be of another element from one member to the next, as the one that binds comes first. Outside metals each face has its own zero, its vacuum level, so a change of binding energy between faces includes that of their potentials, and spectra wouldn't show it as it stands. Members can differ in their site and coverage, and their own records have the known errors."], "members": [{"member": "HF", "note": "1s of F, bonded to 2 Zn of the surface; counted from free HF's F bonded to H; its sort is unchecked against measurements", "r²SCAN": -5.43, "HSE06": -5.54, "PBEsol": -5.41}, {"member": "NF3", "note": "1s of F, bonded to 2 Zn of the surface; counted from free NF3's F bonded to N; its sort is unchecked against measurements", "r²SCAN": -5.84, "HSE06": -5.97, "PBEsol": -5.82}, {"member": "ClF3", "note": "2p3/2 of Cl in ClF2, bonded to 2 F, and to O of the surface; counted from free ClF3's Cl bonded to 3 F; its own record has a doubt; its sort is unchecked against measurements. Its energy was slow to settle, probably as electrons drifted into a level that the hole pulls down, so every functional's value may include some or all of that transfer. Its values, but for PBEsol's, are from a second start, which stops sooner, with less transfer of electrons, and where a transfer is real the first may be the better.", "r²SCAN": -4.27, "HSE06": -3.72, "PBEsol": -4.38}], "agreement": {"margin": 0.1, "all methods": {"on_each_member's_sign": {"agree": 3, "disagree": 0}, "on_each_pair's_order": {"agree": 3, "disagree": 0}}, "HSE06 against r²SCAN": {"on_each_member's_sign": {"agree": 3, "disagree": 0}, "on_each_pair's_order": {"agree": 3, "disagree": 0}, "mean_difference": 0.103, "mean_absolute_difference_as_percent_of_the_mean_size": 5.1, "mean_absolute_difference_in_changes_between_members_as_percent_of_their_mean_size": 43.3}, "PBEsol against r²SCAN": {"on_each_member's_sign": {"agree": 3, "disagree": 0}, "on_each_pair's_order": {"agree": 3, "disagree": 0}, "mean_difference": -0.0233, "mean_absolute_difference_as_percent_of_the_mean_size": 1.0, "mean_absolute_difference_in_changes_between_members_as_percent_of_their_mean_size": 8.3}}}, {"quantity": "shift from the substrate's own line, of a surface atom that the species has changed, in eV", "methods_and_checks": ["Plane-wave PAW DFT in VASP 6.6.1, as the difference of total energies with and without a core hole, corrected on a surface for the hole's periodic images. Each functional takes the same structure, which r²SCAN+rVV10 in our DFT code relaxed, mostly from a learned potential's proposal. Each element's binding energies are tied to one measured line, so the functionals' agreement on their size shows little, and it's their changes between members that test them. The runs have a frozen core, and on our test molecules r²SCAN's 2p shifts of Al, Si, P and S were on average 6 to 7% larger than all-electron PySCF's, by up to 0.6 eV, and some metals' were off by as large a share or more. A small shift whose initial- and final-state parts nearly cancel can be off by a larger one. A member with unlike atoms of an element gives the sort that its note names. Unless the quantity names an element, that atom can be of another element from one member to the next, as the one that binds comes first. Outside metals each face has its own zero, its vacuum level, so a change of binding energy between faces includes that of their potentials, and spectra wouldn't show it as it stands. Members can differ in their site and coverage, and their own records have the known errors."], "members": [{"member": "HF", "note": "2p3/2 of surface Zn bonded to 3 O, and to F of the species; the mean of 1 at 0.29 and 1 at 0.79 in r²SCAN; its sort is unchecked against measurements", "r²SCAN": 0.54, "HSE06": 0.58, "PBEsol": 0.5}, {"member": "NF3", "note": "2p3/2 of surface Zn bonded to 3 O, and to F of the species; the mean of 2 at 0.21 and 1 at 0.73 in r²SCAN; its sort is unchecked against measurements", "r²SCAN": 0.38, "HSE06": 0.41, "PBEsol": 0.36}, {"member": "ClF3", "note": "2p3/2 of surface Zn bonded to 3 O, and to F of the species; the mean of 1 at 0.16 and 2 at 0.84 in r²SCAN; its sort is unchecked against measurements", "r²SCAN": 0.61, "HSE06": 0.66, "PBEsol": 0.55}], "agreement": {"margin": 0.1, "all methods": {"on_each_member's_sign": {"agree": 3, "disagree": 0}, "on_each_pair's_order": {"agree": 2, "disagree": 0, "too_close_to_tell": 1}}, "HSE06 against r²SCAN": {"on_each_member's_sign": {"agree": 3, "disagree": 0}, "on_each_pair's_order": {"agree": 2, "disagree": 0, "too_close_to_tell": 1}, "mean_difference": 0.04, "mean_absolute_difference_as_percent_of_the_mean_size": 7.8, "mean_absolute_difference_in_changes_between_members_as_percent_of_their_mean_size": 8.7}, "PBEsol against r²SCAN": {"on_each_member's_sign": {"agree": 3, "disagree": 0}, "on_each_pair's_order": {"agree": 2, "disagree": 0, "too_close_to_tell": 1}, "mean_difference": -0.04, "mean_absolute_difference_as_percent_of_the_mean_size": 7.8, "mean_absolute_difference_in_changes_between_members_as_percent_of_their_mean_size": 17.4}}}]}